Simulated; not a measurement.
{"formula": "PbYGaCl6", "space_group": "P4_2nm", "property": "band gap", "method": {"name": "HSE06, without phonons or spin–orbit coupling, but for the values that name the coupling", "program": "dft", "known_error": "In our tests on ten halides of Tl or Pb, HSE06 without spin–orbit coupling missed the measured gap by 0.3 eV on average, either way."}, "notes": ["The change that spin–orbit coupling makes to the gap is from HSE06 made self-consistent with it.", "In our tests on five halides of Tl or Pb, HSE06's gap with the coupling was 0.4 to 1.0 eV narrower than the measured one."], "values": {"band_gap_eV": 4.03, "gap_type": "direct", "valence_top_at": "Γ", "conduction_bottom_at": "Γ", "least_direct_gap_eV": 4.03, "band_gap_with_spin_orbit_eV": 3.38, "gap_type_with_spin_orbit": "indirect", "least_direct_gap_with_spin_orbit_eV": 3.46}, "structure": {"cell": {"a": 6.611, "c": 12.743}, "sites": [["Pb", "2a", 0, 0, 0], ["Y", "2a", 0, 0, 0.3344], ["Ga", "2a", 0, 0, 0.667], ["Cl", "4c", 0.1881, 0.1881, 0.1793], ["Cl", "4c", 0.1927, 0.1927, 0.4866], ["Cl", "4c", 0.2181, 0.2181, 0.8385]], "relaxed_in": "r²SCAN+rVV10", "starting_structure": "a calculated one from the Alexandria database"}, "ground_state": {"method": "r²SCAN+rVV10", "program": "dft", "energy_above_hull_meV_per_atom": 94, "band_gap_eV": 3.5, "band_gap_with_spin_orbit_eV": 2.85, "magnetic_order": "none"}, "run_times": {"this_property": ["HSE06 single point with band energies, 2 runs (18 atoms, 8 k-points): 11 s (bands at 1 k-point) and 15 s (bands at 6 k-points) on 16 vCPUs (AMD EPYC).", "HSE06+SOC single point with band energies (18 atoms, 8 k-points, bands at 1 k-point): 28 s on 32 vCPUs (AMD EPYC).", "Together these used 22 vCPU-minutes."]}}